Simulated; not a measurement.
{"formula": "Nb2CAs", "space_group": "P6_3/mmc", "property": "sound speeds, the Debye temperature, and rough estimates of the thermal conductivity", "method": {"name": "Christoffel's equation for sound, starting from the crystal as relaxed in PBE+D3", "program": "dft", "run_in": "PBE+D3", "by_quantity": ["Debye temperature, longitudinal speed of sound, transverse speed of sound: PBE+D3, from the elastic constants"], "in_general": "The elastic constants, from strained cells in the ground state's own method, give the speeds and the Debye temperature. Cahill's model gives the conductivity of a glass, and Slack's formula a rough one for the crystal, with no scattering calculated and the anharmonicity guessed from Poisson's ratio. In our test on 51 measured crystals, with r²SCAN's elastic constants, Slack's was typically off by a factor of 2.6, either way. The ground state's own program gives the stresses. Our own scripts fit the elastic constants to them, and apply the published formulas."}, "values": {"longitudinal_sound_speed_of_a_polycrystal_in_km/s": 6.98, "shear_sound_speed_of_a_polycrystal_in_km/s": 4.0, "Debye_mean_of_the_sound_speeds_in_km/s": 4.4, "highest_sound_speed_in_any_direction_in_km/s": 7.47, "lowest_sound_speed_in_any_direction_in_km/s": 3.27, "acoustic_impedance_of_a_polycrystal_in_MRayl": 56.4, "Debye_temperature_from_the_elastic_constants_in_K": 544, "least_lattice_thermal_conductivity_at_300_K_by_Cahill's_model_in_W/(m_K)": 1.18, "lattice_thermal_conductivity_at_300_K_by_Slack's_formula_in_W/(m_K)": null}, "structure": {"cell": {"a": 3.295, "c": 11.911}, "sites": [["Nb", "4f", "1/3", "2/3", 0.5947], ["C", "2a", 0, 0, 0], ["As", "2c", "1/3", "2/3", 0.25]], "relaxed_in": "PBE+D3", "starting_structure": "a calculated one from the Materials Project"}, "notes_on_the_results": {"notes": ["Sound, from the elastic constants by the DFT code's PBE+D3: in a polycrystal 6.98 km/s lengthwise and 4.00 in shear, from a bulk modulus of 222 GPa, a shear modulus of 129 GPa and a density of 8.09 g/cm³. Its acoustic impedance is 56.4 MRayl.", "The three waves' speeds in km/s are 6.59, 4.78 and 3.82 along a; 6.63, 4.78 and 4.78 along c. Over all directions they range from 3.27 to 7.47.", "Debye temperature: 544 K, from a mean speed of 4.40 km/s, which is over the single crystal's directions and weights the slowest waves most.", "Cahill's model gives 1.18 W/(m K) at 300 K for the conductivity that its lattice would have as a glass, which is roughly the least that it could have.", "In PBE+D3 it is a metal, whose electrons carry and scatter heat, so Slack's estimate is left out."]}, "run_times": {"this_calculation": ["PBE+D3 relaxation in a fixed cell for the elastic constants, 4 runs (8 atoms, 2,646 k-points): from 10 s (3 steps) to 85 s (5 steps) on 16 vCPUs, summing to 2.3 min."]}}